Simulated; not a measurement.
{"formula": "Nb2TeS3", "space_group": "Pm", "property": "effective masses", "method": {"name": "r²SCAN+rVV10 without spin–orbit coupling or phonons, as the bare bands' conductivity masses, averaged over each edge's carriers at 300 K", "program": "The DFT code and BoltzTraP2 26.3.1", "known_error": "We have no test on magnets or on bands as narrow as its holes', whose masses depend strongly on the functional, and whose real carriers often hop as small polarons."}, "notes": ["The layers lie in the ab plane.", "A carrier's mass is the harmonic mean over directions.", "The distance to the next band is the least at one k-point, among the states within 0.1 eV of the edge.", "The masses are averaged over magnetic domains.", "Spin–orbit coupling on its heavy atoms can change the masses markedly.", "The moments are held in their order, which a real crystal may have lost at 300 K. Another order, even of nearly the same energy, can halve or double a heavy mass.", "The magnetic cell is 4 times as large as the crystal's primitive cell. That folds the bands, so the next band can be the same one, brought from another wavevector.", "The remaining notes are on the crystal's structure and ground state.", "r²SCAN+rVV10 can choose the wrong magnetic order, or give one to a crystal that really has none."], "caution": "Some of these results are doubtful; see the notes after them.", "values": {"electron_mass_mₑ": 2.9, "electron_masses_by_direction_mₑ": {"along b": 1.5, "along a": 3.0, "normal to the ab plane": 44}, "electron_mass_within_layers_mₑ": 2.0, "electron_density_of_states_mass_mₑ": 6.6, "effective_density_of_conduction_states_at_300_K_per_cm3": 4.3e+20, "distance_to_the_next_conduction_band_of_its_spin_eV": 0.0, "hole_mass_mₑ": 4.2, "hole_masses_by_direction_mₑ": {"at 2° from a": 2.4, "along b": 3.9, "at 2° from the normal to the ab plane": 23}, "hole_mass_within_layers_mₑ": 3.0, "hole_density_of_states_mass_mₑ": 8.4, "effective_density_of_valence_states_at_300_K_per_cm3": 6.1e+20, "distance_to_the_next_valence_band_of_its_spin_eV": 0.01}, "structure": {"cell": {"a": 5.907, "b": 3.423, "c": 7.627, "beta": 121.75}, "sites": [["Nb", "1a", 0, 0, 0], ["Nb", "1b", 0.4835, 0.5, 0.9963], ["Te", "1a", 0.8639, 0, 0.3011], ["S", "1a", 0.5072, 0, 0.7743], ["S", "1b", -0.0066, 0.5, 0.7609], ["S", "1b", 0.3212, 0.5, 0.2385]], "relaxed_in": "r²SCAN+rVV10", "starting_structure": "a calculated one from the Open Quantum Materials Database"}, "ground_state": {"method": "r²SCAN+rVV10", "program": "dft", "energy_above_hull_meV_per_atom": 90, "magnetic_order": "antiferromagnetic"}, "notes_on_the_results": {"notes": ["The gap of these bands, 0.20 eV, is well under HSE06's, 0.55, but HSE06 can overstate the gaps of such compounds, so either may be the nearer.", "The real crystal may be a metal, without these band edges.", "The remaining notes are on the crystal's structure and ground state.", "The crystal's relaxation moved far from the starting structure.", "In its magnetic order, a distortion shifts atoms by up to 0.01 Å, which is averaged out in the structure that is given.", "Calculated moments can open a gap as narrow as this crystal's in one that is really a metal, as r²SCAN's do in TaSe₂, though a real gap may also be wider."]}, "run_times": {"this_property": ["r²SCAN+rVV10 single point with band energies, 7 runs (24 atoms, 192 k-points, spin-polarised): from 69 s (bands at 2 k-points) to 5.8 min (bands at 320 k-points) on 16 vCPUs (AMD EPYC), summing to 26 min.", "BoltzTraP2, band interpolation and Boltzmann transport (24 atoms, 18 bands, 658 irreducible k-points): 44 s on 4 vCPUs (AMD EPYC).", "Together these used 7.1 vCPU-hours."]}}